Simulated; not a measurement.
{"formula": "Mg2CrSbO6", "space_group": "P2_1/m", "property": "phonon spectrum", "method": {"name": "harmonic phonons by finite displacements in r²SCAN+U", "program": "Our DFT code for the forces and phonopy 4.13 for the interpolation, with our own scripts for the force constants and sums", "known_error": "In our tests of r²SCAN, 11 of 136 crystals with a measured structure had an imaginary mode, and in 7 crystals whose lowest mode was at 20i to 73i cm⁻¹, VASP's lay within 9 cm⁻¹ of it."}, "notes": ["The force constants are from frozen waves at 8 distinct wavevectors, on a superlattice that is at least 10 Å across.", "The LO–TO splitting is from Born charges and ε∞ found by perturbation theory in our DFT code with PBEsol+U, on the crystal as relaxed in PBEsol+U, with a U of 2.8 eV on Cr, so the longitudinal modes and the highest frequency are less sure than the rest.", "The optical frequencies at Γ are without the shift of the longitudinal modes.", "The zone's boundary is listed only where a wave doubles the cell.", "The dispersion's lines are in the reciprocal axes of the conventional cell, and run from Γ up to the wave that doubles the primitive cell. A point with * is interpolated, which is least sure for the lowest branches, and can make a real mode imaginary. At ζ = 0 the longitudinal modes have their shift for that direction.", "A negative frequency is an imaginary one.", "Wavevectors q are in the reciprocal axes of the conventional cell.", "The values leave out spin–orbit coupling.", "The remaining notes are on the crystal's structure and ground state.", "In our tests on oxides, the gap in r²SCAN with a U missed measured ones by 0.5 eV on average, and was about as often too wide as too narrow.", "r²SCAN+U can choose the wrong magnetic order, or give one to a crystal that really has none."], "caution": "Some of these results are doubtful; see the notes after them.", "structure": {"cell": {"a": 5.098, "b": 7.53, "c": 5.301, "beta": 90.35}, "sites": [["Mg", "2e", 0.0186, 0.25, 0.5722], ["Mg", "2e", 0.5006, 0.25, 0.0398], ["Cr", "2a", 0, 0, 0], ["Sb", "2d", 0.5, 0, 0.5], ["O", "2e", 0.6373, 0.25, 0.4308], ["O", "2e", 0.8746, 0.25, 0.9313], ["O", "4f", 0.1829, 0.0696, 0.3184], ["O", "4f", 0.3226, 0.0695, 0.8105]], "relaxed_in": "r²SCAN+U (U = 1 eV on Cr)", "starting_structure": "a calculated one from the Alexandria database"}, "values": {"has_imaginary_modes": true, "most_imaginary_frequency_cm-1": -105, "most_imaginary_at": "Γ", "highest_frequency_cm-1": 784, "optical_frequencies_at_gamma_cm-1": [-105, 106, 118, 147, 167, 185, 189, 192, 192, 213, 217, 235, 241, 242, 257, 266, 280, 293, 295, 303, 321, 326, 334, 340, 354, 358, 359, 373, 382, 416, 424, 427, 428, 447, 461, 468, 473, 481, 498, 508, 516, 517, 537, 541, 551, 555, 585, 607, 612, 636, 647, 665, 679, 683, 700, 744, 751], "highest_longitudinal_frequency_at_gamma_cm-1": 782, "frequencies_at_zone_boundary_cm-1": {"q = (0, 0, 1/2)": [-65, -44, 99, 122, 133, 135, 162, 162, 168, 173, 187, 194, 212, 215, 226, 239, 242, 255, 267, 275, 280, 296, 317, 320, 320, 344, 364, 370, 373, 380, 383, 388, 406, 416, 442, 443, 443, 447, 459, 473, 487, 511, 513, 515, 530, 544, 556, 562, 569, 574, 579, 598, 609, 630, 686, 703, 729, 741, 768, 782], "q = (1/2, 0, 1/2)": [40, 45, 52, 125, 136, 140, 147, 149, 167, 174, 181, 204, 208, 223, 236, 247, 255, 256, 260, 264, 270, 279, 289, 297, 303, 331, 339, 347, 388, 391, 391, 403, 422, 424, 425, 450, 452, 458, 458, 465, 490, 499, 520, 523, 536, 545, 550, 566, 571, 574, 599, 609, 654, 666, 670, 687, 702, 738, 748, 757], "q = (1/2, 0, 0)": [48, 56, 80, 117, 120, 123, 124, 152, 171, 180, 190, 192, 223, 225, 234, 235, 249, 252, 260, 279, 282, 288, 306, 326, 333, 339, 353, 354, 355, 369, 383, 395, 406, 417, 435, 438, 439, 444, 461, 466, 476, 480, 523, 524, 542, 543, 566, 569, 573, 577, 586, 593, 616, 633, 668, 682, 741, 745, 761, 784], "q = (1/2, 1/2, 0)": [56, 56, 115, 115, 134, 134, 165, 165, 185, 185, 191, 191, 198, 198, 214, 214, 246, 246, 267, 267, 294, 294, 310, 310, 344, 344, 350, 350, 367, 367, 390, 390, 411, 411, 429, 429, 453, 453, 470, 470, 479, 479, 529, 529, 535, 535, 567, 567, 572, 572, 604, 604, 611, 611, 676, 676, 753, 753, 763, 763], "q = (0, 1/2, 0)": [76, 76, 90, 90, 135, 135, 147, 147, 156, 156, 198, 198, 228, 228, 237, 237, 249, 249, 276, 276, 289, 289, 312, 312, 319, 319, 347, 347, 375, 375, 400, 400, 404, 404, 446, 446, 450, 450, 476, 476, 497, 497, 522, 522, 541, 541, 548, 548, 573, 573, 622, 622, 658, 658, 687, 687, 705, 705, 749, 749], "q = (1/2, 1/2, 1/2)": [88, 88, 127, 127, 139, 139, 158, 158, 175, 175, 190, 190, 204, 204, 210, 210, 242, 242, 263, 263, 273, 273, 298, 298, 332, 332, 363, 363, 385, 385, 412, 412, 422, 422, 425, 425, 449, 449, 471, 471, 487, 487, 522, 522, 534, 534, 561, 561, 583, 583, 598, 598, 660, 660, 673, 673, 728, 728, 750, 750], "q = (0, 1/2, 1/2)": [101, 101, 112, 112, 134, 134, 142, 142, 170, 170, 195, 195, 202, 202, 233, 233, 263, 263, 270, 270, 286, 286, 322, 322, 346, 346, 358, 358, 376, 376, 387, 387, 409, 409, 420, 420, 456, 456, 472, 472, 500, 500, 511, 511, 536, 536, 566, 566, 571, 571, 595, 595, 613, 613, 694, 694, 751, 751, 760, 760]}, "dispersion_cm-1": {"(ζ, 0, 0)": {"ζ = 0": [-105, 0, 0, 0, 106, 118, 148, 167, 185, 192, 192, 200, 213, 217, 241, 242, 255, 257, 278, 280, 293, 295, 312, 321, 326, 334, 343, 354, 358, 359, 373, 382, 416, 424, 428, 431, 447, 461, 473, 481, 482, 501, 508, 516, 537, 541, 548, 555, 576, 607, 611, 612, 636, 647, 667, 679, 683, 744, 751, 781], "ζ = 1/4*": [-84, 60, 72, 106, 111, 115, 159, 161, 164, 167, 194, 198, 204, 206, 236, 238, 242, 261, 276, 280, 301, 302, 309, 325, 330, 332, 341, 349, 368, 371, 377, 386, 406, 417, 429, 430, 444, 461, 464, 473, 478, 488, 517, 523, 537, 537, 551, 571, 579, 594, 598, 601, 633, 633, 660, 675, 723, 746, 756, 783], "ζ = 1/2": [48, 56, 80, 117, 120, 123, 124, 152, 171, 180, 190, 192, 223, 225, 234, 235, 249, 252, 260, 279, 282, 288, 306, 326, 333, 339, 353, 354, 355, 369, 383, 395, 406, 417, 435, 438, 439, 444, 461, 466, 476, 480, 523, 524, 542, 543, 566, 569, 573, 577, 586, 593, 616, 633, 668, 682, 741, 745, 761, 784]}, "(0, ζ, 0)": {"ζ = 0": [0, 0, 0, 75, 106, 118, 147, 167, 189, 189, 192, 212, 217, 228, 235, 241, 242, 257, 266, 280, 295, 303, 310, 321, 326, 339, 345, 354, 358, 360, 373, 382, 416, 424, 427, 428, 455, 468, 473, 481, 498, 508, 516, 517, 537, 541, 551, 555, 558, 585, 612, 636, 646, 665, 679, 682, 699, 700, 744, 751], "ζ = 1/4*": [43, 47, 82, 88, 108, 125, 139, 153, 180, 188, 194, 204, 217, 228, 233, 245, 247, 262, 271, 272, 278, 297, 314, 323, 328, 330, 333, 354, 367, 375, 381, 387, 411, 419, 433, 434, 458, 462, 466, 490, 491, 506, 518, 519, 539, 541, 550, 550, 565, 581, 615, 630, 651, 663, 684, 686, 700, 703, 746, 750], "ζ = 1/2": [76, 76, 90, 90, 135, 135, 147, 147, 156, 156, 198, 198, 228, 228, 237, 237, 249, 249, 276, 276, 289, 289, 312, 312, 319, 319, 347, 347, 375, 375, 400, 400, 404, 404, 446, 446, 450, 450, 476, 476, 497, 497, 522, 522, 541, 541, 548, 548, 573, 573, 622, 622, 658, 658, 687, 687, 705, 705, 749, 749]}, "(0, 0, ζ)": {"ζ = 0": [-105, 0, 0, 0, 106, 118, 162, 167, 185, 189, 192, 192, 213, 217, 235, 242, 245, 257, 268, 280, 293, 295, 303, 321, 327, 334, 340, 354, 358, 359, 382, 411, 421, 424, 428, 447, 454, 461, 471, 473, 481, 506, 508, 516, 527, 537, 541, 555, 556, 600, 607, 612, 636, 647, 679, 683, 700, 744, 751, 779], "ζ = 1/4*": [-63, 54, 65, 78, 127, 128, 145, 155, 170, 181, 185, 192, 212, 220, 226, 228, 250, 256, 275, 277, 290, 303, 303, 317, 328, 346, 347, 358, 364, 377, 388, 393, 413, 424, 433, 445, 446, 455, 460, 477, 494, 498, 512, 516, 528, 543, 546, 553, 561, 592, 600, 608, 616, 634, 684, 700, 707, 745, 760, 781], "ζ = 1/2": [-65, -44, 99, 122, 133, 135, 162, 162, 168, 173, 187, 194, 212, 215, 226, 239, 242, 255, 267, 275, 280, 296, 317, 320, 320, 344, 364, 370, 373, 380, 383, 388, 406, 416, 442, 443, 443, 447, 459, 473, 487, 511, 513, 515, 530, 544, 556, 562, 569, 574, 579, 598, 609, 630, 686, 703, 729, 741, 768, 782]}}, "density_of_states": {"bin_width_cm-1": 40, "percent_of_modes": [0, 2, 4, 6, 7, 7, 7, 6, 6, 7, 6, 7, 5, 7, 6, 4, 3, 2, 5, 1], "percent_imaginary": 0.5}, "mean_frequency_cm-1": null, "zero_point_energy_meV_per_atom": null, "vibrational_entropy_J_per_K_mol_atoms": null, "isochoric_heat_capacity_J_per_K_mol_atoms": null}, "ground_state": {"method": "r²SCAN+U", "program": "our DFT code", "energy_above_hull_meV_per_atom": 92, "magnetic_order": "ferromagnetic", "kind_of_order_is_decided_in_this_method": false}, "notes_on_the_results": {"notes": ["There are imaginary modes at 2 of the 8 wavevectors that were calculated. The lowest calculated mode is 105i cm⁻¹ at Γ. It has 65% of its kinetic energy on O, 22% on Mg and 10% on Sb. O moves furthest. So the crystal would distort at 0 K, unless zero-point motion prevents it. Heat can make such a structure stable, which harmonic phonons can't show.", "The sums over the modes don't count as values, since they need every mode to be real. With every imaginary mode, which is 0.5% of all, taken as a real one of the same size, the sums over the zone give a mean frequency of 390 cm⁻¹, a zero-point energy of 72.4 meV per atom, and at 298 K an entropy of 17.0 and a heat capacity of 18.3 J/(K·mol of atoms).", "The forces are those of its calculated ferromagnetic order at 0 K.", "The remaining notes are on the crystal's structure and ground state.", "The magnetic order is undecided, since the lowest states are too close to rank with confidence."]}, "run_times": {"this_property": ["Our DFT code, r²SCAN+U single point, 155 runs (spin-polarised): from 18 s (20 atoms, 128 k-points) to 1.9 min (40 atoms, 64 k-points) on 16 vCPUs, summing to 2.3 h.", "Our DFT code, PBEsol+U single point (20 atoms, 48 k-points, spin-polarised): 13 s on 4 vCPUs (AMD EPYC).", "Our DFT code, PBEsol+U single point (20 atoms, 200 k-points, spin-polarised): 16 s on 16 vCPUs (AMD EPYC).", "Our DFT code, PBEsol+U relaxation (20 atoms, 48 k-points, spin-polarised, 5 steps): 11 s on 16 vCPUs (AMD EPYC).", "Our DFT code, PBEsol+U single point with band energies, 2 runs (20 atoms, 200 k-points, spin-polarised): 17 s (bands at 5 k-points) and 22 s (bands at 100 k-points) on 16 vCPUs (AMD EPYC).", "Our DFT code, PBEsol+U DFPT permittivity and Born charges with their ground state (20 atoms, 72 k-points, further k-points of its own for the field's response, spin-polarised): 56 s on 16 vCPUs (AMD EPYC).", "phonopy, phonon spectrum and thermal properties from given force constants (20 atoms): 6 s on 4 vCPUs (AMD EPYC).", "phonopy, phonon density of states from given force constants (20 atoms): 3 s on 4 vCPUs (AMD EPYC).", "phonopy, phonon dispersion from given force constants (20 atoms): 2 s on 4 vCPUs (AMD EPYC).", "Together these used 37 vCPU-hours."]}}